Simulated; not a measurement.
{"formula": "La2SnO2Se3", "space_group": "Pnma", "property": "spin–orbit splittings at the band edges", "method": {"name": "r²SCAN with spin–orbit coupling", "program": "dft", "known_error": "In our tests on 11 semiconductors with no atom heavier than tellurium, r²SCAN's split-off energies were typically 5% under the measured ones (in Carrier and Wei, arXiv:cond-mat/0403409), while its gaps are usually too narrow, and its spin splittings have had only one test against measurement (Sakano et al., arXiv:1205.3005)."}, "notes": ["The bands, and so the gap, were made self-consistent with spin–orbit coupling, with no atom moved.", "The crystal has an inversion, which with time reversal keeps every level twofold, so no band's spins are split.", "The remaining notes are on the crystal's structure and ground state.", "The gap in r²SCAN is typically 20 to 30% too narrow, by our tests.", "With spin–orbit coupling a gap in r²SCAN is usually too narrow, so it needn't be nearer the real one than the gap without."], "caution": "The crystal's structure or ground state is in some doubt; see the notes after the results.", "values": {"r²SCAN_gap_without_the_coupling_eV": 1.47, "r²SCAN_gap_with_the_coupling_eV": 1.34, "valence_top_at": "Γ", "conduction_bottom_at": "Γ", "valence_spin_splitting_meV": 0, "valence_spin_splitting_coefficient_α_eV_Å": 0, "conduction_spin_splitting_meV": 0, "conduction_spin_splitting_coefficient_α_eV_Å": 0}, "structure": {"cell": {"a": 6.013, "b": 19.98, "c": 5.984}, "sites": [["La", "8d", 0.2474, 0.0591, 0.0029], ["Sn", "4c", 0.3512, 0.25, 0.4269], ["O", "8d", 0.0009, 0.0006, 0.7486], ["Se", "4c", 0.2701, 0.25, 0.0023], ["Se", "8d", 0.2434, 0.1315, 0.5099]], "relaxed_in": "r²SCAN", "starting_structure": "a guess, made by putting other elements into another crystal's structure, and relaxing or resizing it with learned potentials"}, "ground_state": {"method": "r²SCAN", "program": "dft", "energy_above_hull_meV_per_atom": 0, "magnetic_order": "none"}, "notes_on_the_results": {"notes": ["Without the coupling, neither edge is a threefold level that lies clear of the other bands, so no split-off energy is given.", "The remaining notes are on the crystal's structure and ground state.", "The ground state's band edges weren't searched for again with spin–orbit coupling, so its gap with that may be too wide."]}, "run_times": {"this_property": ["r²SCAN+SOC single point with band energies (32 atoms, 16 k-points, with a search for the band edges over many further k-points): 42 s on 16 vCPUs (AMD EPYC)."]}}